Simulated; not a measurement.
{"material": "amorphous Si₅₀B₂₅Li₂₅ oxide", "nominal_atomic_percent": {"B": 10.0, "Li": 10.0, "O": 60.0, "Si": 20.0}, "how_its_cells_were_made": "The learned potential PET-MAD-S 1.6 cooled 6 melts of about 100 atoms (starting temperature 3900 to 4300 K) at 110 to 120 K/ps, with its pressure corrected to DFT's, to 45% of their starting temperature, and then to 300 K in a few ps. VASP, in r²SCAN+rVV10 without spin, then relaxed each glass's atoms and volume at 0 K. Springs kept the hot anions from pairing. So fast a quench leaves more disorder than a real glass has, and the composition may really crystallise or unmix.", "caution": "Some of these results are doubtful; see the notes after them.", "cell": "Number 2 of 6. One cell's values scatter about the glass's.", "atoms_in_the_cell": {"B": 10, "Li": 10, "O": 60, "Si": 20}, "structure": {"method": "A learned potential's quench, last relaxed in r²SCAN+rVV10 by our DFT code.", "cubic_cell_side_angstrom": 10.782, "positions_angstrom": {"B": [[6.75, 9.58, 9.49], [6.66, 3.39, 0.99], [9.2, 0.86, 2.52], [4.05, 6.09, 1.28], [8.99, 8.87, 8.53], [0.44, 5.82, 10.25], [5.79, 9.6, 1.75], [9.63, 2.72, 10.02], [5.47, 1.01, 7.28], [7.15, 2.04, 5.82]], "Li": [[10.69, 10.44, 6.67], [10.33, 0.03, 9.7], [8.65, 5.08, 0.32], [1.35, 1.27, 1.57], [1.08, 7.57, 3.63], [5.97, 4.2, 9.66], [8.34, 0.71, 8.09], [7.07, 6.85, 8.25], [2.04, 4.31, 3.47], [10.39, 3.14, 1.9]], "O": [[3.94, 10.76, 5.0], [4.99, 7.28, 3.84], [9.47, 8.41, 1.78], [6.46, 3.11, 2.33], [1.14, 5.78, 4.14], [3.74, 0.62, 9.95], [2.72, 8.61, 3.9], [9.39, 1.89, 9.11], [7.32, 6.25, 2.56], [1.55, 5.24, 10.71], [10.73, 9.27, 3.83], [1.54, 3.38, 1.89], [1.05, 7.85, 7.56], [8.39, 8.09, 4.16], [9.45, 10.02, 7.93], [6.91, 4.57, 0.46], [5.44, 9.29, 9.86], [6.1, 0.11, 1.49], [5.65, 5.39, 8.32], [8.45, 2.42, 5.84], [5.24, 6.61, 0.84], [2.24, 1.79, 8.11], [9.21, 7.54, 7.86], [2.81, 2.36, 5.58], [10.45, 0.98, 5.1], [7.91, 6.97, 0.12], [10.39, 6.48, 0.36], [2.85, 2.97, 10.37], [3.26, 4.2, 7.51], [9.81, 3.61, 0.12], [9.08, 2.22, 3.22], [10.5, 5.8, 6.4], [1.99, 0.83, 3.5], [8.5, 10.57, 3.23], [8.67, 0.99, 1.17], [6.26, 2.53, 4.92], [4.22, 2.17, 3.38], [0.15, 5.79, 8.92], [4.42, 6.0, 6.06], [10.65, 3.59, 4.91], [7.31, 10.78, 9.9], [1.11, 0.93, 10.45], [1.43, 10.2, 5.47], [6.76, 1.12, 6.79], [4.53, 9.33, 2.2], [3.74, 4.79, 1.11], [6.71, 8.61, 1.6], [6.9, 6.1, 5.12], [9.62, 8.81, 9.94], [3.31, 6.66, 8.29], [6.62, 2.29, 0.11], [10.64, 0.6, 2.53], [9.28, 5.59, 4.09], [5.02, 10.61, 7.76], [3.33, 8.56, 6.43], [7.46, 8.75, 8.72], [4.76, 2.16, 7.33], [4.98, 4.62, 3.93], [3.2, 6.95, 1.96], [2.96, 9.19, 8.88]], "Si": [[5.52, 3.12, 3.61], [2.34, 4.04, 0.67], [2.87, 9.54, 5.26], [4.25, 10.12, 9.13], [4.25, 5.51, 7.6], [3.26, 1.34, 4.38], [10.61, 6.77, 7.68], [9.64, 2.34, 4.74], [0.56, 0.07, 4.02], [9.37, 7.76, 0.32], [2.39, 1.54, 9.75], [7.2, 0.83, 0.53], [2.64, 8.02, 7.79], [10.65, 5.23, 4.9], [5.32, 5.97, 4.76], [3.9, 8.05, 2.94], [8.0, 6.53, 4.01], [3.21, 2.64, 7.14], [9.21, 9.13, 3.21], [6.74, 7.0, 1.26]]}}, "density": {"method": "The volume that VASP's r²SCAN+rVV10 gave after the learned potential's quench.", "known_error": "It was 4% from the measured density (root mean square) in 45 oxide glasses and dense films.", "g_per_cm3": 2.25}, "thermal_conductivity": {"method": "Calculated by the harmonic theory of Allen and Feldman, in r²SCAN+rVV10 without spin, by our plane-wave PAW DFT code. That relaxed the cell's atoms again at its volume, to 0.003 eV/Å, and found its force constants by perturbation theory, at 500 eV and Γ. They were interpolated to 4×4×4 wavevectors, with the long-ranged forces of the Born charges. A mode's diffusivity sums its couplings to the others by the heat flux, and we gave that sum's delta function a Gaussian's standard deviation of 1.5 meV, which is four spacings of the lower half of the modes. The modes have Bose–Einstein statistics, and the structure is frozen at every temperature. Anharmonicity, the long free paths of sound waves, any electrons' heat and a film's interfaces are left out.", "known_error": "It usually reads low, and it failed its check on films. For about 55 bulk oxide glasses at room temperature, it gave a median 0.8 of the measured value, and 0.65 to 1.1 for eight in ten. About a quarter of those were measured as diffusivities, which we multiplied by our own heat capacities. For 19 oxide and nitride films the median was 0.8 too, but that range was 0.5 to 1.6, and it predicted the changes between one laboratory's films no better than assuming none. In–Zn and In–Ga–Zn oxides read 0.45 to 0.75, and no oxide of Hf or Zr could be checked. Other temperatures are nearly unchecked, and the cold values can be much lower still, as Si₃N₄'s was at 100 K.", "at_300_k_w_per_m_k": 0.89, "along_x_y_and_z_at_300_k_w_per_m_k": [0.872, 1.0, 0.796], "by_temperature_w_per_m_k": {"100 K": 0.424, "150 K": 0.6, "200 K": 0.727, "250 K": 0.82, "300 K": 0.89, "400 K": 0.987, "500 K": 1.05, "600 K": 1.09}}, "dielectric_response": {"method": "Perturbation theory in r²SCAN+rVV10 by our DFT code, on a shifted 2×2×2 mesh, with the ions' part from the harmonic modes at Γ. One soft mode can dominate that part in a cell.", "known_error": "These weren't themselves checked against measurements. In 356 oxide cells both constants were a median 2% above those of a method in VASP, whose static constant erred by about 25% against measured oxides. That one was 1.6 to 1.8 times too high for five of nine films with much La or Zr, and only 0.4 to 0.6 of the four highest measured constants, those of Nb₂O₅, SrTa₂O₆, LaLuO₃ and a bismuth borate.", "electronic_dielectric_constant": 2.28, "static_dielectric_constant": 5.52, "mean_born_charges_e": {"B": 2.19, "Li": 1.06, "O": -1.61, "Si": 3.21}}, "notes_on_the_results": {"caution": ["In this cell, as last relaxed in r²SCAN+rVV10 by our DFT code, boron has only two neighbours within 2 Å at 1 of 10 sites. The learned potential's fast quench often leaves such atoms, which a real glass needn't have. In r²SCAN+rVV10, cells with them typically have a harmonic mode at 1,800 to 2,100 cm⁻¹, which cells without them lack."]}, "run_times": ["r²SCAN+rVV10 relaxation, perturbation theory with a field and Allen–Feldman sums in our DFT code (100 atoms): 356 s on 16 vCPUs (AMD EPYC)."]}